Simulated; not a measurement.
{"formula": "TaTe3", "space_group": "P2_1/m", "property": "one free layer's structure and bands, and the energy to peel it off the crystal", "method": {"name": "r²SCAN+rVV10", "program": "dft", "known_error": "In our tests its exfoliation energies lay within the wide scatter of measurements for three crystals and 35% under the one measurement for a fourth, and of gapless layers only graphene has been compared, whose work function it put 0.3 eV too low."}, "notes": ["The layer's values leave out spin–orbit coupling.", "The shortest contact between the crystal's layers is Te–Te.", "The layer was relaxed with about 14 Å of vacuum between its images, keeping its symmetry, and wasn't tested for distortions or unstable vibrations. Its cell is converged to about 0.3% by its stress, with any steps made between relaxations in fixed cells.", "The space group and the ground state are the bulk crystal's, as are the sizes of the errors in the later notes, though their warnings about the method hold for the layer too."], "caution": "Some of these results are doubtful; see the notes after them.", "structure": {"free_layer": {"layer_group_in_its_standard_setting": "p2_1/m11", "cell": {"a": 3.712, "b": 13.294, "gamma": 90.0}, "columns": ["element", "x", "y", "height_Å"], "atoms": [["Ta", 0.75, 0.4281, -1.956], ["Ta", 0.75, 0.8388, -0.608], ["Ta", 0.25, 0.1612, 0.608], ["Ta", 0.25, 0.5719, 1.956], ["Te", 0.25, 0.3391, -3.768], ["Te", 0.25, 0.5538, -3.357], ["Te", 0.25, 0.7736, -2.565], ["Te", 0.75, 0.2091, -1.487], ["Te", 0.25, 0.9926, -1.402], ["Te", 0.75, 0.6098, -0.169], ["Te", 0.25, 0.3902, 0.169], ["Te", 0.75, 0.0074, 1.402], ["Te", 0.25, 0.7909, 1.487], ["Te", 0.75, 0.2264, 2.565], ["Te", 0.75, 0.4462, 3.357], ["Te", 0.75, 0.661, 3.768]], "relaxed_in": "r²SCAN+rVV10"}, "bulk_crystal": {"cell": {"a": 10.725, "b": 3.713, "c": 11.546, "beta": 106.28}, "sites": [["Ta", "2e", 0.047, 0.25, 0.3294], ["Ta", "2e", 0.377, 0.25, 0.8076], ["Te", "2e", 0.1204, 0.25, 0.5994], ["Te", "2e", 0.4204, 0.25, 0.0801], ["Te", "2e", 0.5694, 0.25, 0.3576], ["Te", "2e", 0.7416, 0.25, 0.6175], ["Te", "2e", 0.7999, 0.25, 0.1371], ["Te", "2e", 0.9254, 0.25, 0.8503]], "relaxed_in": "r²SCAN+rVV10", "starting_structure": "a guess, made by putting other elements into another crystal's structure, and relaxing or resizing it with learned potentials"}}, "values": {"exfoliation_energy_meV_per_Å2": 25.1, "exfoliation_energy_meV_per_atom": 78, "layer_band_gap_eV": 0.0, "layer_states_at_fermi_level_per_eV_per_atom": 0.17, "layer_band_overlap_eV": 0.33, "layer_work_function_eV": 4.64, "layer_magnetic_order": "none", "layer_thickness_between_outermost_nuclei_Å": 7.54, "layer_strain_when_freed_percent": {"least": -0.6, "greatest": 0.0}, "layer_spacing_in_the_crystal_Å": 8.89, "shortest_contact_between_layers_Å": 3.85}, "ground_state": {"method": "r²SCAN+rVV10", "program": "dft", "energy_above_hull_meV_per_atom": 1, "magnetic_order": "none"}, "notes_on_the_results": {"notes": ["The layer's bands overlap only slightly, and the method makes gaps too narrow, so the real layer may have one."]}, "run_times": {"this_property": ["r²SCAN+rVV10 single point, 10 runs (16 atoms): from 21 s (75 k-points, cell with vacuum) to 91 s (600 k-points) on 16 vCPUs (AMD EPYC), summing to 8.1 min.", "r²SCAN+rVV10 relaxation in a fixed cell, 4 runs (16 atoms, 75 k-points, cell with vacuum): from 25 s (5 steps) to 37 s (6 steps) on 16 vCPUs (AMD EPYC), summing to 2.1 min.", "r²SCAN+rVV10 single point with band energies, 2 runs (16 atoms, 75 k-points, cell with vacuum): 53 s (bands at 87 k-points) and 65 s (bands at 31 k-points) on 16 vCPUs (AMD EPYC).", "Together these used 3.3 vCPU-hours."]}}